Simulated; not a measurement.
{"guest": "H", "face": "Mo(110)", "about": "H on the face and between the atoms under it. That bears on whether it gathers at the face of a growing film of Mo, or is buried in it. The face was cut from the crystal with a = 3.15 Å.", "coverage": "1 H atom in the cell, or 1.8 on each nm²", "method": "Plane-wave PAW DFT in VASP 6.6.1, with its usual datasets at 450 eV. rev-vdW-DF2 made the structures, from the proposals of the learned potential PET-MAD. RPBE, BEEF-vdW and r²SCAN+rVV10 are single points on those, with all lengths scaled to each one's own lattice. The face is an ideal one, in a small cell with no other defect, and energies are electronic unless they say otherwise. The slab is Mo48, 11.1 Å thick with its lowest 16 atoms held, in a cell of 0.56 nm² by 24.6 Å. Its k-mesh is 3×3 for structures and 5×5 for energies, which are extrapolated from a Gaussian smearing of 0.2 eV, and have a dipole correction. The slab's runs have no spin, and each state was tested for a magnet from one start in rev-vdW-DF2. Against rev-vdW-DF2's, lengths are +0.9% in RPBE, +0.6% in BEEF-vdW, +0.0% in r²SCAN+rVV10. A depth is measured from the surface that a ball of radius 4 Å traces as it rolls over the film's nuclei. An atom is on the face where that is negative, shallow down to 2.15 Å, and deep from there to 4.3 Å.", "search": "PET-MAD relaxed 104 starts of the atom, on the face and under it, and found 8 minima that leave the other atoms on their sites. DFT relaxed the lowest few of each zone. A zone's state is the lowest that ended there. Any structure in which whole planes of the film had slid was set aside, even if lower, since these values are for the unfaulted film. PET-MAD then tried 11 bands between near minima, and 48 pushes of the atom. A top is the highest saddle that DFT converged on the lowest route that was found between two states, and was followed down on both sides. A route may begin at any site on the face whose depth is less than −0.8 Å, since moves along the face are taken to be easier. A lower state or route may exist, and a hop this near the face needn't have the bulk's barrier.", "known_errors": ["Our check against measurements, mostly quoted ones, had only lone atoms in pure metals, with no halogen and only two on a lattice site. It added the interstitials' zero-point energies. For the deepest H's energy against the enthalpy of solution in the bulk, in 14 cases (H), rev-vdW-DF2 was off by a mean 0.11 eV (24% of their mean size), and by 21% in the changes between them, which met our mark. The first figure is 42% in RPBE, 52% in BEEF-vdW and 23% in r²SCAN+rVV10. For the face's state against the deepest, beside the enthalpy of segregation, in 15 cases (C, S, Si and H), rev-vdW-DF2 was off by a mean 0.29 eV (23% of their mean size), and by 56% in the changes between them, which missed our mark. The first figure is 25% in RPBE, 25% in BEEF-vdW and 30% in r²SCAN+rVV10. Those on a lattice site were off by 0.70 eV (50%) and 0.75 eV (79%), against measurements that we had marked beforehand as weak.", "For the barriers against measured ones, most of which are of diffusion in the bulk and were set beside the inner hop's, in 15 cases (C, H, N and O), rev-vdW-DF2 was off by a mean 0.24 eV (18% of their mean size), and by 34% in the changes between them, which missed our mark. The first figure is 17% in RPBE, 19% in BEEF-vdW and 19% in r²SCAN+rVV10.", "In random samples, the differences between a case's states and tops moved by a mean 0.01 eV (1% of their mean size) and at most 0.10 eV, in 174 cases, with two more k-points each way in rev-vdW-DF2. Lone atoms' formation energies then moved by a mean 0.01 eV (1% of their mean size) and at most 0.14 eV, in 171 cases. The Bader charges' grid wasn't tested.", "Our DFT code, a second code with its own datasets, differed on the energies between states and tops by a mean 0.02 eV (1% of their mean size) and at most 0.14 eV, in 122 cases, and in r²SCAN+rVV10 by a mean 0.02 eV (1% of their mean size) and at most 0.15 eV, in 122 cases. It didn't repeat the formation energies.", "On lattice sites, a larger slab moved those differences in rev-vdW-DF2 by a mean 0.11 eV (13% of their mean size) and at most 0.53 eV, in 18 cases, and the formation energies by a mean 0.09 eV (5% of their mean size) and at most 0.59 eV, in 20 cases.", "Between the atoms, a larger slab moved those differences in rev-vdW-DF2 by a mean 0.08 eV (4% of their mean size) and at most 0.37 eV, in 9 cases, and the formation energies by a mean 0.05 eV (4% of their mean size) and at most 0.20 eV, in 9 cases.", "With three times the starts, on the same potential, 1 of 119 states and 1 of 15 tops were new or over 0.05 eV lower."], "states": {"on the face": {"formation_energy_eV": {"from": "½ H2, in the gas", "rev-vdW-DF2": -0.71, "RPBE": -0.58, "BEEF-vdW": -0.56, "r²SCAN+rVV10": -0.81, "range": "0.25 eV, 38% of their mean size", "signs": "agree"}, "in_rev-vdW-DF2": {"depth_Å": -1.44, "height_over_the_clean_face's_outermost_atoms_Å": 1.12, "nearest_neighbours_Å": {"Mo": [1.94, 2.03, 2.03]}, "bader_charge_e": -0.45, "largest_move_of_a_film_atom_Å": 0.04, "strain_energy_of_the_film_without_its_guests_on_the_structures_mesh_eV": 0.03, "wavenumbers_cm-1": "813 816 1115", "it_and_its_neighbours_Å": "H 0.00 0.00 1.12; Mo 0.92 1.30 0.01; Mo -1.68 0.36 0.04; Mo 0.90 -1.46 0.04"}}, "shallow": {"formation_energy_eV": {"from": "½ H2, in the gas", "rev-vdW-DF2": 0.73, "RPBE": 0.84, "BEEF-vdW": 0.89, "r²SCAN+rVV10": 0.69, "range": "0.20 eV, 25% of their mean size", "signs": "agree"}, "energy_over_that_on_the_face_eV": {"rev-vdW-DF2": 1.44, "RPBE": 1.42, "BEEF-vdW": 1.46, "r²SCAN+rVV10": 1.5, "range": "0.08 eV, 5% of their mean size", "signs": "agree"}, "in_rev-vdW-DF2": {"depth_Å": 0.69, "height_over_the_clean_face's_outermost_atoms_Å": -0.91, "nearest_neighbours_Å": {"Mo": [1.81, 1.81, 1.87, 1.87]}, "bader_charge_e": -0.44, "largest_move_of_a_film_atom_Å": 0.17, "strain_energy_of_the_film_without_its_guests_on_the_structures_mesh_eV": 0.29, "wavenumbers_cm-1": "943 1365 1509", "it_and_its_neighbours_Å": "H 0.00 0.00 -0.91; Mo -0.01 -1.52 0.08; Mo 0.00 1.52 0.08; Mo 1.32 0.48 -2.15; Mo -1.32 -0.47 -2.15"}}, "deep": {"formation_energy_eV": {"from": "½ H2, in the gas", "rev-vdW-DF2": 0.62, "RPBE": 0.73, "BEEF-vdW": 0.77, "r²SCAN+rVV10": 0.58, "range": "0.19 eV, 28% of their mean size", "signs": "agree"}, "energy_over_that_on_the_face_eV": {"rev-vdW-DF2": 1.33, "RPBE": 1.3, "BEEF-vdW": 1.33, "r²SCAN+rVV10": 1.39, "range": "0.09 eV, 7% of their mean size", "signs": "agree"}, "in_rev-vdW-DF2": {"depth_Å": 3.48, "height_over_the_clean_face's_outermost_atoms_Å": -3.77, "nearest_neighbours_Å": {"Mo": [1.84, 1.84, 1.85, 1.85]}, "bader_charge_e": -0.48, "largest_move_of_a_film_atom_Å": 0.11, "strain_energy_of_the_film_without_its_guests_on_the_structures_mesh_eV": 0.21, "wavenumbers_cm-1": "1038 1471 1502", "it_and_its_neighbours_Å": "H 0.00 0.00 -3.77; Mo -1.67 0.47 -4.38; Mo 1.00 -1.42 -4.38; Mo 1.01 1.42 -4.37; Mo -0.33 -0.47 -2.02"}}}, "barriers": {"rates": "By transition-state theory for one atom, at kT/h over the highest in free energy of the top and the two states, with no tunnelling or count of equivalent paths. Only that atom vibrates, harmonically and as in rev-vdW-DF2, with modes under 50 cm⁻¹ raised to that. At a top it has the two modes across its own motion.", "°C": [200, 300, 400], "from the face to the shallow state": {"route": "PET-MAD's route has 1 saddle. DFT tried the tops of 2 routes.", "inward": {"barrier_eV": {"rev-vdW-DF2": 1.46, "RPBE": 1.44, "BEEF-vdW": 1.48, "r²SCAN+rVV10": 1.53, "range": "0.09 eV, 6% of their mean size"}, "rev-vdW-DF2_zero_point_change_to_the_top_eV": 0.02, "rev-vdW-DF2_prefactor_at_300_°C_per_s": "8.9e+12", "log10_rate_constant_per_s": {"rev-vdW-DF2": [-3.1, -0.3, 1.7], "RPBE": [-2.9, -0.1, 1.9], "BEEF-vdW": [-3.3, -0.4, 1.6], "r²SCAN+rVV10": [-3.8, -0.8, 1.3], "range": [0.9, 0.7, 0.6]}}, "outward": {"barrier_eV": {"rev-vdW-DF2": 0.02, "RPBE": 0.02, "BEEF-vdW": 0.02, "r²SCAN+rVV10": 0.02, "range": "0.00 eV, of values near zero"}, "rev-vdW-DF2_zero_point_change_to_the_top_eV": -0.04, "rev-vdW-DF2_prefactor_at_300_°C_per_s": "1.1e+13", "log10_rate_constant_per_s": {"rev-vdW-DF2": [13.0, 13.1, 13.1], "RPBE": [13.0, 13.1, 13.1], "BEEF-vdW": [13.0, 13.1, 13.1], "r²SCAN+rVV10": [13.0, 13.1, 13.1], "range": [0.0, 0.0, 0.0]}}, "top_in_rev-vdW-DF2": {"depth_Å": 0.5, "height_over_the_clean_face's_outermost_atoms_Å": -0.8, "nearest_neighbours_Å": {"Mo": [1.8, 1.8, 1.83, 2.09]}, "bader_charge_e": -0.44, "largest_move_of_a_film_atom_Å": 0.25, "strain_energy_of_the_film_without_its_guests_on_the_structures_mesh_eV": 0.37, "wavenumbers_cm-1": "1372 1720", "it_and_its_neighbours_Å": "H 0.00 0.00 -0.80; Mo 0.37 1.51 0.12; Mo 0.34 -1.55 0.05; Mo -1.04 -0.55 -2.19; Mo 1.58 0.40 -2.10"}, "minima_on_its_two_sides_in_rev-vdW-DF2": {"outer": {"is": "on the face", "depth_Å": -1.44, "eV_against_the_top_on_the_structures_mesh": -1.46}, "inner": {"is": "shallow", "depth_Å": 0.69, "eV_against_the_top_on_the_structures_mesh": -0.02}}}, "from the shallow state to the deep state": {"route": "PET-MAD's route has 4 saddles, of which DFT tried the highest 4.", "inward": {"barrier_eV": {"rev-vdW-DF2": 0.25, "RPBE": 0.24, "BEEF-vdW": 0.23, "r²SCAN+rVV10": 0.26, "range": "0.03 eV, 12% of their mean size"}, "rev-vdW-DF2_zero_point_change_to_the_top_eV": -0.03, "rev-vdW-DF2_prefactor_at_300_°C_per_s": "1.1e+13", "log10_rate_constant_per_s": {"rev-vdW-DF2": [10.7, 11.1, 11.5], "RPBE": [10.8, 11.2, 11.5], "BEEF-vdW": [10.8, 11.2, 11.6], "r²SCAN+rVV10": [10.5, 11.0, 11.3], "range": [0.3, 0.2, 0.3]}}, "outward": {"barrier_eV": {"rev-vdW-DF2": 0.36, "RPBE": 0.35, "BEEF-vdW": 0.36, "r²SCAN+rVV10": 0.38, "range": "0.03 eV, 8% of their mean size"}, "rev-vdW-DF2_zero_point_change_to_the_top_eV": -0.04, "rev-vdW-DF2_prefactor_at_300_°C_per_s": "1.1e+13", "log10_rate_constant_per_s": {"rev-vdW-DF2": [9.6, 10.3, 10.7], "RPBE": [9.6, 10.3, 10.8], "BEEF-vdW": [9.6, 10.3, 10.8], "r²SCAN+rVV10": [9.4, 10.1, 10.6], "range": [0.2, 0.2, 0.2]}}, "top_in_rev-vdW-DF2": {"depth_Å": 1.88, "height_over_the_clean_face's_outermost_atoms_Å": -2.1, "nearest_neighbours_Å": {"Mo": [1.77, 1.77, 1.83, 2.15]}, "bader_charge_e": -0.46, "largest_move_of_a_film_atom_Å": 0.13, "strain_energy_of_the_film_without_its_guests_on_the_structures_mesh_eV": 0.31, "wavenumbers_cm-1": "1281 2050", "it_and_its_neighbours_Å": "H 0.00 0.00 -2.10; Mo -1.67 0.59 -2.12; Mo 1.11 -1.38 -2.12; Mo 1.06 1.50 -2.11; Mo -0.27 -0.38 0.00"}, "minima_on_its_two_sides_in_rev-vdW-DF2": {"outer": {"is": "shallow", "depth_Å": 1.3, "eV_against_the_top_on_the_structures_mesh": -0.17}, "inner": {"is": "deep", "depth_Å": 2.52, "eV_against_the_top_on_the_structures_mesh": -0.29}}}}, "run_times": ["rev-vdW-DF2 single points on a crystal at several volumes in VASP (1 atoms): 353 s on 16 vCPUs (AMD EPYC).", "RPBE single points on a crystal at several volumes in VASP (1 atoms): 25 s on 16 vCPUs (AMD EPYC).", "BEEF-vdW single points on a crystal at several volumes in VASP (1 atoms): 420 s on 16 vCPUs (AMD EPYC).", "r²SCAN+rVV10 single points on a crystal at several volumes in VASP (1 atoms): 94 s on 16 vCPUs (AMD EPYC).", "a search with the learned potential PET-MAD, 6 runs (48 to 49 atoms): 3 to 528 s each on 16 vCPUs (AMD EPYC, Intel Xeon).", "rev-vdW-DF2 relaxation of a slab in VASP, with the learned potential PET-MAD choosing the steps, 8 runs (48 to 49 atoms): 630 to 1,046 s each on 16 vCPUs (AMD EPYC, Intel Xeon).", "rev-vdW-DF2 single point on a slab in VASP, with Bader's charges by critic2, 8 runs (48 to 49 atoms): 846 to 1,185 s each on 16 vCPUs (AMD EPYC, Intel Xeon).", "RPBE, BEEF-vdW and r²SCAN+rVV10 single points on a slab in VASP, 6 runs (48 to 49 atoms): 2,173 to 5,432 s each on 16 vCPUs (AMD EPYC, Intel Xeon).", "rev-vdW-DF2 test for spin in VASP (48 atoms): 1,898 s on 16 vCPUs (AMD EPYC).", "rev-vdW-DF2 test for spin, force constants of a guest, and single point without it in VASP, 5 runs (49 atoms): 2,531 to 10,459 s each on 16 vCPUs (AMD EPYC, Intel Xeon).", "rev-vdW-DF2 search for a saddle in VASP, with the learned potential PET-MAD choosing the steps, 6 runs (49 atoms): 1,585 to 2,571 s each on 16 vCPUs (AMD EPYC, Intel Xeon).", "rev-vdW-DF2 relaxations from a saddle's two sides in VASP, with the learned potential PET-MAD choosing the steps, 2 runs (49 atoms): 2,629 to 3,273 s each on 16 vCPUs (AMD EPYC).", "rev-vdW-DF2 relaxation of a molecule, and its single points in four functionals, in VASP (2 atoms): 132 s on 16 vCPUs (AMD EPYC)."]}